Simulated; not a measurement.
{"material": "amorphous Sc₀.₈Si₀.₂O₁.₆ on Si", "family": "amorphous insulators on silicon, germanium and other cubic channels", "design": {"channel": "Si", "host": "Sc", "guest": "Si", "share": 0.2, "nitrogen": 0}, "what": "one periodic stack of amorphous Sc₀.₈Si₀.₂O₁.₆ and Si(001), with two interfaces", "formula": "Sc36O88Si97", "method": "A stack is periodic, with two abrupt interfaces on Si(001), and has no native oxide, interlayer, hydrogen or fixed charge. The insulator has just enough extra anions to take the electrons of the faces' cut bonds. The insulator was melted and quenched between the faces by the learned potential PET-MAD, with every mass set to 25 u, under restraints that keep the channel whole, its back bonds free of anions, the anions apart and the film unpolarised. Then r²SCAN relaxed it for up to about eight steps at one k-point, with the channel's inner planes held, and lined up the two sides by the potentials at their atoms. The insulator's edges are medians over 6 cells of the glass alone, which PET-MAD quenched and r²SCAN relaxed. They are from PBE0 with 1/ε∞ of exact exchange, in one snapshot of PET-MAD's zero-point and 300 K vibrations. The channel's edges are HSE06's at r²SCAN's lattice, with the valence edge raised as spin–orbit coupling raises r²SCAN's. The code is our DFT code, but for the channel's lattice and spin–orbit shift and the glass's ε∞, which are VASP's.", "check_against_measurements": {"summary": "This method failed its check, against internal photoemission from one group on 12 channels and photoemission from seven groups on silicon. Between channels, a change in the insulator's conduction edge over the channel's valence edge was 0.68 eV off (root mean square), where 0.5 was allowed and predicting no change gives 0.70. A change of insulator was 0.69 eV off for electrons, against 0.64, and 0.87 for holes, against 0.92. Without silica, both were about twice as far off as predicting no change. Against internal photoemission, the conduction edges of insulators other than silica lay 0.5 eV too low on silicon, on average, and 0.5 eV too high on germanium. Barriers for holes were 0.7 eV too high on average, and Al₂O₃'s and HfO₂'s on silicon 0.9 to 2.3 eV too high. Nine of the alloy channels weren't compared, SiGe among them. The channel's gap, which the barrier for electrons subtracts, is unchecked, as are the density, the permittivity and the bonds.", "properties": {}}, "caveats": ["The potential feels no long-range field, and it sets where the ions near the interface end up, and so the interface's dipole. Melting eight pairs again in r²SCAN moved their mean barriers by up to 0.7 eV, and the standard errors leave that out.", "A stack has a gap if r²SCAN gives it over 0.3 eV at its one k-point. The others are averaged in, and the mean is unsound if they are the majority.", "By our own rule, a cell is partly crystallised if its cations' strongest Bragg peak is over half a perfect crystal's. Glassy ones have 0.15 to 0.4 of it, and some lie between.", "The hybrid's gaps of these glasses can miss those of real films by about 2 eV either way. Silica's is 9.9 eV against a measured 8.9 (Afanas'ev and Stesmans, 2000)."], "against_photoemission": "This very pair wasn't compared. In the check's Sc₂O₃ on Si, the insulator's conduction edge over the channel's valence edge is 0.33 eV below one group's measured value, and the barrier for holes is 0.51 eV above what follows from that group's gap of the insulator. This design may miss by another amount.", "this_stack": {"electron_barrier_ev": 2.09, "hole_barrier_ev": 3.278, "r2scan_gap_at_one_k_point_ev": 1.239}, "mean_of_all_stacks": {"electron_barrier_ev": 2.011, "hole_barrier_ev": 3.358, "percent_with_a_gap": 100.0}, "partly_crystallised": false, "strongest_bragg_peak_of_the_cations": 0.189, "mean_atom_of_the_channel_faces": {"bonds_to_insulator_anions": 2.0, "bonds_to_insulator_cations": 0.0, "bonds_along_the_face": 0.0, "share_with_under_four_bonds": 0.0}, "largest_force_left_ev_angstrom": 0.113, "quench_ps": 13.8, "structure_from_learned_potential": {"lattice_angstrom": [[10.88, 0.0, 0.0], [0.0, 10.88, 0.0], [0.0, 0.0, 30.865]], "sites_fractional": [["Si", 0.9632, 0.9834, 0.452], ["Si", 0.2745, 0.2722, 0.4418], ["Si", 0.9835, 0.494, 0.4436], ["Si", 0.2679, 0.7784, 0.4389], ["Si", 0.4752, 0.9858, 0.436], ["Si", 0.7841, 0.2776, 0.4456], ["Si", 0.4774, 0.4826, 0.4348], ["Si", 0.7621, 0.7663, 0.4434], ["Si", 0.1251, 0.3788, 0.4002], ["Si", 0.3715, 0.1312, 0.3944], ["Si", 0.1152, 0.8859, 0.4017], ["Si", 0.3703, 0.6305, 0.395], ["Si", 0.6308, 0.3715, 0.3987], ["Si", 0.8772, 0.1272, 0.4007], ["Si", 0.6237, 0.874, 0.3973], ["Si", 0.8734, 0.6289, 0.3983], ["Si", 0.0029, 0.2496, 0.3548], ["Si", 0.244, 0.0012, 0.3535], ["Si", 0.0015, 0.7535, 0.3546], ["Si", 0.2457, 0.5007, 0.3529], ["Si", 0.505, 0.2504, 0.3524], ["Si", 0.7512, 0.0032, 0.3544], ["Si", 0.5015, 0.7502, 0.3521], ["Si", 0.7496, 0.5017, 0.3536], ["Si", 0.125, 0.125, 0.3084], ["Si", 0.375, 0.375, 0.3084], ["Si", 0.125, 0.625, 0.3084], ["Si", 0.375, 0.875, 0.3084], ["Si", 0.625, 0.125, 0.3084], ["Si", 0.875, 0.375, 0.3084], ["Si", 0.625, 0.625, 0.3084], ["Si", 0.875, 0.875, 0.3084], ["Si", 0.0, 0.0, 0.2644], ["Si", 0.25, 0.25, 0.2644], ["Si", 0.0, 0.5, 0.2644], ["Si", 0.25, 0.75, 0.2644], ["Si", 0.5, 0.0, 0.2644], ["Si", 0.75, 0.25, 0.2644], ["Si", 0.5, 0.5, 0.2644], ["Si", 0.75, 0.75, 0.2644], ["Si", 0.125, 0.375, 0.2203], ["Si", 0.375, 0.125, 0.2203], ["Si", 0.125, 0.875, 0.2203], ["Si", 0.375, 0.625, 0.2203], ["Si", 0.625, 0.375, 0.2203], ["Si", 0.875, 0.125, 0.2203], ["Si", 0.625, 0.875, 0.2203], ["Si", 0.875, 0.625, 0.2203], ["Si", 0.0, 0.25, 0.1762], ["Si", 0.25, 0.0, 0.1762], ["Si", 0.0, 0.75, 0.1762], ["Si", 0.25, 0.5, 0.1762], ["Si", 0.5, 0.25, 0.1762], ["Si", 0.75, 0.0, 0.1762], ["Si", 0.5, 0.75, 0.1762], ["Si", 0.75, 0.5, 0.1762], ["Si", 0.125, 0.125, 0.1322], ["Si", 0.375, 0.375, 0.1322], ["Si", 0.125, 0.625, 0.1322], ["Si", 0.375, 0.875, 0.1322], ["Si", 0.625, 0.125, 0.1322], ["Si", 0.875, 0.375, 0.1322], ["Si", 0.625, 0.625, 0.1322], ["Si", 0.875, 0.875, 0.1322], ["Si", 0.0034, 0.0005, 0.0878], ["Si", 0.2564, 0.2425, 0.0882], ["Si", 0.0036, 0.5001, 0.0885], ["Si", 0.2518, 0.7479, 0.0867], ["Si", 0.5064, 0.9988, 0.0864], ["Si", 0.7466, 0.2501, 0.0869], ["Si", 0.5045, 0.5017, 0.0859], ["Si", 0.7512, 0.7467, 0.0859], ["Si", 0.1346, 0.3743, 0.0472], ["Si", 0.389, 0.129, 0.0414], ["Si", 0.1352, 0.8827, 0.0428], ["Si", 0.3801, 0.6273, 0.0408], ["Si", 0.6329, 0.3804, 0.0397], ["Si", 0.8738, 0.1224, 0.0441], ["Si", 0.6262, 0.871, 0.0398], ["Si", 0.8824, 0.6212, 0.042], ["Si", 0.9847, 0.2733, 0.007], ["Si", 0.2832, 0.9871, 0.9978], ["Si", 0.9977, 0.7655, 0.002], ["Si", 0.2762, 0.4741, 0.0004], ["Si", 0.4902, 0.2758, 0.9946], ["Si", 0.7798, 0.9725, 0.9984], ["Si", 0.4802, 0.7701, 0.9928], ["Si", 0.782, 0.4814, 0.9935], ["Sc", 0.8329, 0.8621, 0.546], ["Sc", 0.5238, 0.3945, 0.5756], ["Sc", 0.6718, 0.865, 0.8426], ["O", 0.0778, 0.0323, 0.8304], ["O", 0.1698, 0.9213, 0.6262], ["O", 0.2151, 0.3667, 0.5659], ["O", 0.2309, 0.6725, 0.8916], ["O", 0.4661, 0.8568, 0.6152], ["O", 0.932, 0.965, 0.5871], ["O", 0.3674, 0.9091, 0.8485], ["O", 0.7556, 0.0134, 0.9484], ["O", 0.4978, 0.7425, 0.5296], ["O", 0.3819, 0.1516, 0.8568], ["Sc", 0.0842, 0.2933, 0.6117], ["Sc", 0.2128, 0.4433, 0.6877], ["Sc", 0.0868, 0.4216, 0.7981], ["Sc", 0.066, 0.8909, 0.6794], ["O", 0.2119, 0.7285, 0.4843], ["O", 0.9893, 0.0298, 0.5009], ["O", 0.0495, 0.2192, 0.9629], ["Si", 0.6979, 0.0749, 0.6956], ["O", 0.3725, 0.5487, 0.704], ["Sc", 0.431, 0.0051, 0.7453], ["O", 0.6281, 0.1217, 0.6464], ["Sc", 0.6765, 0.1512, 0.9105], ["O", 0.3898, 0.5309, 0.5942], ["O", 0.0986, 0.1462, 0.5712], ["O", 0.7148, 0.7113, 0.4913], ["Sc", 0.3231, 0.7015, 0.7401], ["O", 0.7239, 0.8196, 0.7732], ["O", 0.8382, 0.9725, 0.8533], ["O", 0.9895, 0.5908, 0.8016], ["O", 0.7334, 0.5313, 0.9481], ["O", 0.4558, 0.2785, 0.5338], ["Sc", 0.6218, 0.202, 0.7871], ["Sc", 0.1035, 0.9509, 0.5656], ["Si", 0.8439, 0.883, 0.751], ["O", 0.2835, 0.9898, 0.5511], ["O", 0.8574, 0.8727, 0.4626], ["O", 0.0531, 0.0494, 0.7108], ["O", 0.5791, 0.128, 0.7254], ["Sc", 0.3394, 0.7305, 0.8436], ["O", 0.02, 0.541, 0.9042], ["O", 0.1339, 0.2089, 0.8908], ["O", 0.5534, 0.7238, 0.8446], ["O", 0.512, 0.0372, 0.5682], ["Sc", 0.6344, 0.9582, 0.6083], ["O", 0.6187, 0.59, 0.7432], ["O", 0.2914, 0.0945, 0.7711], ["O", 0.5155, 0.363, 0.7906], ["O", 0.7483, 0.5282, 0.8439], ["Sc", 0.6254, 0.7649, 0.7153], ["Si", 0.1059, 0.6703, 0.5159], ["O", 0.0314, 0.5681, 0.4868], ["O", 0.9046, 0.2697, 0.6012], ["O", 0.8829, 0.3885, 0.4574], ["O", 0.3739, 0.8804, 0.4557], ["O", 0.6682, 0.2815, 0.5734], ["O", 0.3428, 0.3111, 0.7108], ["O", 0.2348, 0.0606, 0.9548], ["O", 0.8027, 0.0259, 0.7423], ["O", 0.0181, 0.0042, 0.9235], ["Sc", 0.5392, 0.6958, 0.5993], ["O", 0.1709, 0.5101, 0.747], ["O", 0.8031, 0.188, 0.6891], ["O", 0.2208, 0.753, 0.7931], ["O", 0.1658, 0.766, 0.7096], ["O", 0.6812, 0.9284, 0.6815], ["O", 0.1984, 0.5255, 0.9592], ["Sc", 0.6263, 0.62, 0.9041], ["Sc", 0.2871, 0.1997, 0.547], ["Si", 0.2439, 0.5035, 0.5853], ["O", 0.9576, 0.8739, 0.7862], ["O", 0.7666, 0.7519, 0.887], ["Sc", 0.9928, 0.3414, 0.9083], ["O", 0.5741, 0.369, 0.6488], ["Si", 0.9767, 0.9298, 0.8362], ["O", 0.6173, 0.5553, 0.5556], ["O", 0.3544, 0.0573, 0.6866], ["O", 0.7427, 0.0292, 0.5511], ["O", 0.8819, 0.8582, 0.9857], ["O", 0.9961, 0.805, 0.8651], ["O", 0.5245, 0.0335, 0.4828], ["O", 0.4594, 0.825, 0.7332], ["O", 0.1594, 0.4947, 0.629], ["O", 0.7008, 0.7982, 0.5842], ["O", 0.5373, 0.0304, 0.8028], ["Sc", 0.7907, 0.3451, 0.8431], ["O", 0.3777, 0.8783, 0.9822], ["O", 0.5558, 0.2232, 0.9515], ["Sc", 0.436, 0.9184, 0.5277], ["Si", 0.594, 0.6388, 0.5129], ["O", 0.0583, 0.7265, 0.955], ["Sc", 0.3524, 0.4305, 0.7669], ["Sc", 0.4544, 0.2145, 0.6669], ["O", 0.8967, 0.3799, 0.9832], ["Sc", 0.9262, 0.1738, 0.7404], ["O", 0.5405, 0.5512, 0.4757], ["Sc", 0.7376, 0.2728, 0.631], ["Sc", 0.904, 0.1333, 0.5538], ["Sc", 0.579, 0.5658, 0.8089], ["Sc", 0.34, 0.9949, 0.6203], ["O", 0.3748, 0.3834, 0.4506], ["O", 0.9098, 0.8089, 0.7119], ["O", 0.596, 0.66, 0.66], ["O", 0.7513, 0.2117, 0.4904], ["Sc", 0.908, 0.6254, 0.8576], ["O", 0.6238, 0.2434, 0.853], ["O", 0.0825, 0.2507, 0.768], ["Si", 0.4586, 0.0238, 0.8501], ["O", 0.5792, 0.9993, 0.8814], ["O", 0.8267, 0.2664, 0.9018], ["O", 0.1162, 0.2853, 0.6751], ["Si", 0.1131, 0.1123, 0.9304], ["Sc", 0.2028, 0.1619, 0.8249], ["Sc", 0.4522, 0.3344, 0.8546], ["O", 0.5132, 0.4933, 0.8722], ["O", 0.1852, 0.6068, 0.5537], ["Sc", 0.6056, 0.1585, 0.5287], ["O", 0.0217, 0.7794, 0.5358], ["O", 0.2337, 0.2035, 0.4848], ["Sc", 0.0666, 0.7176, 0.7643], ["O", 0.7949, 0.2551, 0.7839], ["O", 0.3967, 0.5953, 0.7928], ["O", 0.2634, 0.3586, 0.8193], ["O", 0.3784, 0.3742, 0.982], ["O", 0.3542, 0.1885, 0.6149], ["Sc", 0.2019, 0.1622, 0.7181], ["Si", 0.1333, 0.6216, 0.9254], ["Sc", 0.8847, 0.8851, 0.9153], ["O", 0.9722, 0.3744, 0.8457], ["O", 0.5324, 0.7098, 0.9495], ["Sc", 0.5455, 0.5132, 0.6905]]}, "structure_after_r2scan": {"lattice_angstrom": [[10.88, 0.0, 0.0], [0.0, 10.88, 0.0], [0.0, 0.0, 30.865]], "sites_fractional": [["Si", 0.9613, 0.9822, 0.4511], ["Si", 0.2722, 0.2721, 0.4409], ["Si", 0.9807, 0.4935, 0.4428], ["Si", 0.2643, 0.7771, 0.4387], ["Si", 0.4729, 0.9848, 0.4353], ["Si", 0.7823, 0.2774, 0.4456], ["Si", 0.4742, 0.4818, 0.4345], ["Si", 0.7597, 0.7663, 0.4429], ["Si", 0.123, 0.3791, 0.4], ["Si", 0.3703, 0.1312, 0.3942], ["Si", 0.1127, 0.8852, 0.4016], ["Si", 0.368, 0.63, 0.395], ["Si", 0.6289, 0.3719, 0.399], ["Si", 0.8754, 0.1275, 0.4009], ["Si", 0.6215, 0.8735, 0.3972], ["Si", 0.871, 0.6288, 0.3981], ["Si", 0.0019, 0.2492, 0.3544], ["Si", 0.2436, 0.0004, 0.3533], ["Si", 0.0002, 0.7524, 0.3541], ["Si", 0.2449, 0.4996, 0.3526], ["Si", 0.5046, 0.2502, 0.3523], ["Si", 0.7507, 0.0026, 0.3542], ["Si", 0.5, 0.7488, 0.3518], ["Si", 0.7483, 0.5004, 0.3534], ["Si", 0.125, 0.125, 0.3084], ["Si", 0.375, 0.375, 0.3084], ["Si", 0.125, 0.625, 0.3084], ["Si", 0.375, 0.875, 0.3084], ["Si", 0.625, 0.125, 0.3084], ["Si", 0.875, 0.375, 0.3084], ["Si", 0.625, 0.625, 0.3084], ["Si", 0.875, 0.875, 0.3084], ["Si", 0.0, 0.0, 0.2644], ["Si", 0.25, 0.25, 0.2644], ["Si", 0.0, 0.5, 0.2644], ["Si", 0.25, 0.75, 0.2644], ["Si", 0.5, 0.0, 0.2644], ["Si", 0.75, 0.25, 0.2644], ["Si", 0.5, 0.5, 0.2644], ["Si", 0.75, 0.75, 0.2644], ["Si", 0.125, 0.375, 0.2203], ["Si", 0.375, 0.125, 0.2203], ["Si", 0.125, 0.875, 0.2203], ["Si", 0.375, 0.625, 0.2203], ["Si", 0.625, 0.375, 0.2203], ["Si", 0.875, 0.125, 0.2203], ["Si", 0.625, 0.875, 0.2203], ["Si", 0.875, 0.625, 0.2203], ["Si", 0.0, 0.25, 0.1762], ["Si", 0.25, 0.0, 0.1762], ["Si", 0.0, 0.75, 0.1762], ["Si", 0.25, 0.5, 0.1762], ["Si", 0.5, 0.25, 0.1762], ["Si", 0.75, 0.0, 0.1762], ["Si", 0.5, 0.75, 0.1762], ["Si", 0.75, 0.5, 0.1762], ["Si", 0.125, 0.125, 0.1322], ["Si", 0.375, 0.375, 0.1322], ["Si", 0.125, 0.625, 0.1322], ["Si", 0.375, 0.875, 0.1322], ["Si", 0.625, 0.125, 0.1322], ["Si", 0.875, 0.375, 0.1322], ["Si", 0.625, 0.625, 0.1322], ["Si", 0.875, 0.875, 0.1322], ["Si", 0.0027, 0.9999, 0.088], ["Si", 0.2554, 0.2426, 0.0885], ["Si", 0.0027, 0.4995, 0.0887], ["Si", 0.251, 0.7476, 0.0871], ["Si", 0.5049, 0.9987, 0.0866], ["Si", 0.7457, 0.2495, 0.0871], ["Si", 0.5037, 0.501, 0.0861], ["Si", 0.7507, 0.7461, 0.0861], ["Si", 0.1308, 0.3715, 0.0475], ["Si", 0.3847, 0.1265, 0.0416], ["Si", 0.1323, 0.8804, 0.0429], ["Si", 0.376, 0.6245, 0.0412], ["Si", 0.6294, 0.3773, 0.0398], ["Si", 0.8703, 0.1192, 0.0443], ["Si", 0.6224, 0.8678, 0.0403], ["Si", 0.8791, 0.6179, 0.0421], ["Si", 0.9812, 0.2691, 0.0076], ["Si", 0.2795, 0.9837, 0.9983], ["Si", 0.9936, 0.7627, 0.0029], ["Si", 0.2708, 0.4715, 0.0011], ["Si", 0.485, 0.2729, 0.9953], ["Si", 0.7748, 0.9689, 0.9993], ["Si", 0.476, 0.7665, 0.9939], ["Si", 0.7786, 0.4771, 0.9943], ["Sc", 0.8273, 0.8597, 0.5448], ["Sc", 0.5182, 0.3933, 0.5752], ["Sc", 0.6632, 0.8562, 0.8438], ["O", 0.0653, 0.0268, 0.8298], ["O", 0.1603, 0.9193, 0.626], ["O", 0.2076, 0.3653, 0.5653], ["O", 0.221, 0.6653, 0.8918], ["O", 0.4599, 0.8549, 0.615], ["O", 0.9256, 0.9636, 0.5857], ["O", 0.3584, 0.9016, 0.8474], ["O", 0.7478, 0.0062, 0.9488], ["O", 0.4938, 0.7423, 0.5292], ["O", 0.3716, 0.1439, 0.857], ["Sc", 0.0763, 0.2901, 0.6109], ["Sc", 0.2028, 0.4391, 0.6877], ["Sc", 0.0767, 0.4153, 0.7986], ["Sc", 0.0568, 0.8855, 0.6791], ["O", 0.2102, 0.7295, 0.4849], ["O", 0.9878, 0.0278, 0.5005], ["O", 0.044, 0.2136, 0.9632], ["Si", 0.6874, 0.0697, 0.6958], ["O", 0.3619, 0.5429, 0.7047], ["Sc", 0.4198, 0.0008, 0.745], ["O", 0.6194, 0.1166, 0.6463], ["Sc", 0.6668, 0.1434, 0.911], ["O", 0.3822, 0.5266, 0.5948], ["O", 0.0923, 0.1448, 0.5704], ["O", 0.7113, 0.7115, 0.4912], ["Sc", 0.3111, 0.6952, 0.7403], ["O", 0.713, 0.8121, 0.7732], ["O", 0.828, 0.965, 0.8539], ["O", 0.9786, 0.5837, 0.8022], ["O", 0.7288, 0.5242, 0.9484], ["O", 0.4503, 0.2763, 0.5343], ["Sc", 0.6112, 0.1966, 0.7875], ["Sc", 0.0966, 0.9493, 0.5641], ["Si", 0.8327, 0.8762, 0.751], ["O", 0.2773, 0.9886, 0.5513], ["O", 0.8543, 0.8729, 0.4625], ["O", 0.0437, 0.0427, 0.7116], ["O", 0.569, 0.1241, 0.7254], ["Sc", 0.3289, 0.7226, 0.8434], ["O", 0.0111, 0.5352, 0.905], ["O", 0.1259, 0.2017, 0.8909], ["O", 0.5449, 0.7147, 0.8452], ["O", 0.5059, 0.0344, 0.5671], ["Sc", 0.6276, 0.9568, 0.6069], ["O", 0.6062, 0.5841, 0.743], ["O", 0.2817, 0.0923, 0.7711], ["O", 0.5051, 0.3572, 0.7915], ["O", 0.7384, 0.5205, 0.8443], ["Sc", 0.6121, 0.7597, 0.7155], ["Si", 0.1024, 0.6694, 0.5153], ["O", 0.0293, 0.5666, 0.4864], ["O", 0.897, 0.2631, 0.6012], ["O", 0.8811, 0.3884, 0.4577], ["O", 0.3705, 0.8799, 0.455], ["O", 0.6606, 0.2782, 0.5739], ["O", 0.3323, 0.3066, 0.7106], ["O", 0.2293, 0.0553, 0.955], ["O", 0.7916, 0.0196, 0.7436], ["O", 0.0114, 0.9981, 0.9238], ["Sc", 0.5353, 0.6955, 0.5989], ["O", 0.1601, 0.504, 0.7474], ["O", 0.7944, 0.1804, 0.6896], ["O", 0.2082, 0.7446, 0.7934], ["O", 0.1551, 0.7599, 0.7098], ["O", 0.6705, 0.9234, 0.6824], ["O", 0.1914, 0.5212, 0.9599], ["Sc", 0.6176, 0.6116, 0.9051], ["Sc", 0.2797, 0.1984, 0.546], ["Si", 0.2364, 0.5014, 0.5851], ["O", 0.9454, 0.8658, 0.7867], ["O", 0.7582, 0.7442, 0.8877], ["Sc", 0.9834, 0.334, 0.9092], ["O", 0.566, 0.3642, 0.6491], ["Si", 0.9658, 0.923, 0.8363], ["O", 0.6131, 0.5558, 0.5555], ["O", 0.3434, 0.0535, 0.6865], ["O", 0.7364, 0.0267, 0.5505], ["O", 0.8777, 0.8555, 0.9868], ["O", 0.9865, 0.7987, 0.8653], ["O", 0.5202, 0.0322, 0.4825], ["O", 0.4467, 0.8196, 0.7341], ["O", 0.1521, 0.4914, 0.6289], ["O", 0.6963, 0.7965, 0.5844], ["O", 0.5254, 0.0263, 0.8023], ["Sc", 0.782, 0.3369, 0.8438], ["O", 0.3746, 0.8757, 0.9827], ["O", 0.547, 0.2203, 0.9512], ["Sc", 0.4283, 0.9172, 0.5262], ["Si", 0.5902, 0.6387, 0.5125], ["O", 0.0502, 0.7224, 0.9552], ["Sc", 0.3426, 0.4234, 0.7673], ["Sc", 0.4451, 0.2103, 0.6667], ["O", 0.8929, 0.3752, 0.9836], ["Sc", 0.9155, 0.1655, 0.7416], ["O", 0.5367, 0.5492, 0.476], ["Sc", 0.7303, 0.2677, 0.6311], ["Sc", 0.8973, 0.1311, 0.5519], ["Sc", 0.5696, 0.5588, 0.8093], ["Sc", 0.3311, 0.9909, 0.6199], ["O", 0.3727, 0.3824, 0.4513], ["O", 0.9006, 0.8039, 0.712], ["O", 0.5849, 0.6567, 0.6602], ["O", 0.7507, 0.2128, 0.4913], ["Sc", 0.8978, 0.6185, 0.8585], ["O", 0.6142, 0.2361, 0.8533], ["O", 0.0712, 0.2451, 0.768], ["Si", 0.4486, 0.0167, 0.8496], ["O", 0.5691, 0.9916, 0.8809], ["O", 0.8176, 0.2575, 0.9023], ["O", 0.1072, 0.2815, 0.6747], ["Si", 0.1066, 0.1062, 0.9309], ["Sc", 0.1922, 0.1556, 0.8251], ["Sc", 0.4424, 0.3268, 0.8556], ["O", 0.5041, 0.4851, 0.8728], ["O", 0.1785, 0.6066, 0.5542], ["Sc", 0.6003, 0.1566, 0.5279], ["O", 0.0162, 0.7775, 0.535], ["O", 0.2303, 0.2026, 0.4839], ["Sc", 0.0542, 0.71, 0.7641], ["O", 0.7842, 0.2498, 0.7841], ["O", 0.3858, 0.5885, 0.7935], ["O", 0.2526, 0.3518, 0.8195], ["O", 0.3737, 0.3723, 0.9829], ["O", 0.3458, 0.1842, 0.6147], ["Sc", 0.1909, 0.1577, 0.7177], ["Si", 0.1242, 0.6157, 0.9262], ["Sc", 0.8782, 0.8785, 0.9165], ["O", 0.9631, 0.3672, 0.8465], ["O", 0.5262, 0.7058, 0.9501], ["Sc", 0.5344, 0.509, 0.6897]]}, "definitions": "The barrier for holes is the channel's valence edge less the insulator's, and that for electrons is the insulator's conduction edge less the channel's. By our own rule, the glass's valence edge passes over one filled level for every 20 anions, which in oxides usually puts it 0.2 to 0.7 eV under the highest, and with nitrogen can put it further. Its conduction edge passes over up to as many empty levels that are spread over fewer than ten atoms.", "run_times": ["r²SCAN and HSE06 on the channel's crystal in our DFT code (8 atoms): 26 s on 16 vCPUs (Intel Xeon).", "melt, quench and vibrations of the glass with PET-MAD, 6 runs (104 atoms): 2,207 to 3,698 s each on 4 vCPUs (AMD EPYC).", "r²SCAN relaxation of the glass in our DFT code, 6 runs (104 atoms): 106 to 353 s each on 16 vCPUs (AMD EPYC, Intel Xeon).", "levels of the glass in our DFT code, once with HSE06 and twice with dielectric-dependent PBE0, 6 runs (104 atoms): 241 to 476 s each on 16 vCPUs (AMD EPYC, Intel Xeon).", "melt and quench of the insulator on the channel with PET-MAD, 10 runs (221 atoms): 1,011 to 1,446 s each on 16 vCPUs (AMD EPYC).", "r²SCAN relaxation of the stack in our DFT code, 10 runs (221 atoms): 116 to 209 s each on 16 vCPUs (Intel Xeon)."]}